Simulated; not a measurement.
{"subject": "Diffusion of one Ni adatom on Rh(111) under 3% of biaxial compression", "series": ["Adatoms on Rh(111) under 3% of biaxial compression, in which the adatom changes", "Ni adatoms on Rh(111), under strain, in which the biaxial strain changes"], "substrate": "The cell has Rh₆₄ and one adatom, in 10.37 × 10.37 Å at 60°, and is 22.1 Å high. It was cut from the fcc crystal (a = 3.780 Å in PBEsol), with close-packed rows along x, and its lowest 32 atoms are held. The clean slab was relaxed in each semilocal method, also from one random shake, which found nothing lower by over 0.02 eV. No other reconstruction was tried, whatever the real face does.", "method": {"PBEsol": "Plane-wave PAW in the DFT code, with a cutoff of 420 eV (the middle of a smooth one), 3 × 3 k-points centred on Γ, Gaussian smearing of 0.15 eV extrapolated to zero, and a dipole correction. Spin is collinear, with a free moment. Each site and saddle is converged to 0.03 eV/Å on DFT's own forces, and each saddle's DFT curvature along its path is negative or nearly zero, unless a doubt says otherwise. Forces had an SCF tolerance of 1e-6 eV an atom, which is looser than the default. Each energy had the default, and the program's search for lower electronic states. In a magnetic slab that search keeps the order of the slab's moments.", "r²SCAN+rVV10": "Converged in the same way at its own lattice constant (+0.2%), with a cutoff of 510 eV. Its points began at PBEsol's, and it had no search of its own for other sites or paths.", "RPBE": "Converged in the same way at its own lattice constant (+1.9%), with a cutoff of 420 eV. Its points began at PBEsol's, and it had no search of its own for other sites or paths.", "search": "The learned potential PET-OMat-S v1.0.0 and then PET-MAD-S v1.6.0, corrected to this case's 10 PBEsol points, proposed the structures. From 6 unlike places it found 2 sites and traced 2 paths between sites, and 4 exchanges with one surface atom, of which DFT followed the lowest if it came within about 0.6 eV of the hops. Every energy here is DFT's, but which sites a saddle joins, and the stability of each point in other directions, rest on that corrected potential. An exchange that DFT didn't follow can still end far below the adatom's lowest site.", "left_out": "The energies have no zero-point or thermal part, and no spin–orbit coupling. The cell is neutral, and the surface has no defects but those named."}, "known_errors": ["No measurement on a strained, capped, alloyed or partly covered metal was compared. Against 87 measured barriers on flat faces, mostly of metals, r²SCAN+rVV10's median error is 26% (0.08 eV), more often too high than too low, which misses our mark of 20%. Between cases that share an adatom or a substrate and differ by over 0.1 eV, it has the right order in 169 of 186 pairs, with a mean error of 47% of the mean difference. The measurements have errors too, and those of different laboratories sometimes differ severalfold. On the 67 that all three have, the median errors are 25% in r²SCAN+rVV10, 26% in PBEsol and 19% in RPBE.", "Against 26 measured adsorption energies of metal atoms, nearly all on metals, r²SCAN+rVV10's median error is 26% (0.53 eV; always guessing the measured median gives 15%), and it binds too strongly in 21. That misses our mark of 10%.", "A harder search from other starts, begun on another potential, was made for 24 random cases of this sort. It changed none of 31 barriers by over 0.03 eV, and 2 more had a value in only one of the searches. Rearranged structures are only met by chance, and it met one over 0.1 eV below the usual search's lowest in 1 of those cases. In one its lowest site was 1.6 eV (20%) higher.", "In 15 random cases on flat metals, two more layers with a finer k-mesh and more vacuum changed barriers by a mean of 0.01 eV (2% of their mean size) and at most 0.03 eV, and adsorption energies by a mean of 0.04 eV (1% or less of their mean size) and at most 0.14 eV. In 1 case the larger cell gave no barrier. In one more the two cells' lowest sites were unlike structures, 2.8 eV apart.", "In 11 random cases on flat metals, a wider cell changed barriers by a mean of 0.01 eV (3% of their mean size) and at most 0.07 eV, and adsorption energies by a mean of 0.04 eV (1% of their mean size) and at most 0.11 eV. In one more the two cells' lowest sites were unlike structures, 1.1 eV apart."], "meanings": "An adsorption energy is from the clean slab and the free atom, and is negative where the atom binds. A barrier for hopping is the highest saddle on the lowest route that was found from the adatom's lowest site to a copy of it, less that site's energy. A structure counts as rearranged, and not as a site, if an atom of the slab has left its place, or if the adatom lies over 2 Å below where it would touch the slab from above (by covalent radii).", "doubts": ["Some of these results are doubtful; see the notes after them."], "energies_eV": {"barrier for hopping, in the easiest direction": {"PBEsol": 0.152, "r²SCAN+rVV10": 0.183, "RPBE": 0.142}, "adsorption energy": {"PBEsol": -4.272, "r²SCAN+rVV10": -3.778, "RPBE": -3.205}}, "agreement_between_methods": ["The barrier for hopping spans 0.041 eV among these 3 methods, or 26% of their mean size.", "The adsorption energy spans 1.067 eV among these 3 methods, or 28% of their mean size.", "They agree on the sign of each energy that more than one of them gives."], "rates_per_second": {"about": "At 25, 100, 250 and 400 °C, for crossing one copy of that saddle from the site that its barrier counts from, by transition-state theory with no tunnelling or recrossing. Every method takes PBEsol's prefactors, which treat the adatom alone, on a held slab, as a quantum harmonic oscillator. The prefactors haven't been checked against measurements, and an error of 0.1 eV in a barrier changes a rate 49-fold at 25 °C and 5.6-fold at 400 °C.", "hopping, in the easiest direction": {"prefactor": "2.4e12, 2.4e12, 2.4e12, 2.4e12 (from vibrations of 3.2, 3.2 and 7.2 THz at the site, and 4.1 and 7.2 THz across the saddle)", "note": "The barrier is under 3 kT from 400 °C in PBEsol and RPBE. The motion is then no longer by separate hops, and the rate is only a scale.", "PBEsol": "6.6e9, 2.2e10, 8.4e10, 1.8e11", "r²SCAN+rVV10": "2.0e9, 8.3e9, 4.2e10, 1.0e11", "RPBE": "9.7e9, 3.0e10, 1.0e11, 2.1e11", "fastest_over_slowest": "4.9, 3.6, 2.5, 2"}}, "routes_in_PBEsol": {"barrier for hopping, in the easiest direction": "Routes of this height span the whole plane. On the corrected potential one of them has 2 moves, of 1.5 and 1.5 Å, and advances by (2.6, 0.0) Å."}, "sites_and_saddles_in_PBEsol": {"lowest site": {"place": "an fcc hollow (above no atom of the second layer)", "nearest_neighbours_A": "3 Rh at 2.38", "height_over_the_clean_slab's_outermost_atom_A": 1.86, "most_displaced_atom_of_the_slab": "Rh, by 0.04 Å", "adatom's_Bader_charge_e": 0.19, "adatom's_Hirshfeld_moment_muB": 0.0, "change_in_the_work_function_eV": -0.5, "atoms_around_the_adatom_A": "Ni 0.00 0.00 0.00; Rh 0.00 1.52 -1.83; Rh 1.32 -0.76 -1.84; Rh -1.32 -0.76 -1.83; Rh 2.60 1.50 -1.85; Rh 0.00 -3.00 -1.85; Rh -2.60 1.50 -1.85"}, "saddle of the hop": {"energy_over_the_lowest_site_eV": 0.152, "place": "a bridge", "nearest_neighbours_A": "2 Rh at 2.31", "height_over_the_clean_slab's_outermost_atom_A": 1.86, "most_displaced_atom_of_the_slab": "Rh, by 0.07 Å", "adatom's_Bader_charge_e": 0.19, "adatom's_Hirshfeld_moment_muB": 0.0, "change_in_the_work_function_eV": -0.49, "adatom's_rough_share_of_the_motion_along_the_path": 0.97, "atoms_around_the_adatom_A": "Ni 0.00 0.00 0.00; Rh 1.34 0.03 -1.88; Rh -1.34 0.03 -1.88; Rh 0.00 -2.19 -1.79; Rh 0.00 2.26 -1.80; Rh 2.60 -2.22 -1.86; Rh -2.60 -2.22 -1.86; Rh 2.60 2.29 -1.86; Rh -2.60 2.29 -1.86; Rh 0.00 -0.72 -4.06"}, "other site 1": {"energy_over_the_lowest_site_eV": 0.038, "place": "an hcp hollow (above an atom of the second layer)", "nearest_neighbours_A": "3 Rh at 2.38", "height_over_the_clean_slab's_outermost_atom_A": 1.86, "most_displaced_atom_of_the_slab": "Rh, by 0.04 Å", "adatom's_Bader_charge_e": 0.2, "adatom's_Hirshfeld_moment_muB": 0.31, "cell's_moment_muB": 0.35, "change_in_the_work_function_eV": -0.5, "atoms_around_the_adatom_A": "Ni 0.00 0.00 0.00; Rh 0.00 -1.52 -1.83; Rh 1.32 0.76 -1.83; Rh -1.32 0.76 -1.83; Rh 2.60 -1.50 -1.84; Rh 0.00 3.00 -1.84; Rh -2.60 -1.50 -1.84; Rh 0.00 0.00 -4.05"}}, "clean_surface": {"work_function_eV": {"PBEsol": 5.37, "r²SCAN+rVV10": 5.32, "RPBE": 5.04}, "top_layer's_d_band_centre_from_the_Fermi_level_eV": {"PBEsol": {"Rh": -2.06}}, "largest_Hirshfeld_moment_of_an_atom_muB": {"PBEsol": 0.0, "r²SCAN+rVV10": 0.25, "RPBE": 0.0}}, "free_atom": {"moment_muB": {"PBEsol": 2.0, "r²SCAN+rVV10": 2.0, "RPBE": 2.0}}, "notes_on_the_results": {"doubts": ["The methods give the adatom unlike spins at its lowest site, with 0.0 μB in PBEsol, 1.1 μB in r²SCAN+rVV10 and 0.7 μB in RPBE.", "The clean slab is magnetic in r²SCAN+rVV10 (up to 0.25 μB on an atom), but not in PBEsol and RPBE. That magnetism may be an error of the functional, which its values then carry."]}, "run_times": ["r²SCAN+rVV10 relaxation of a bulk metal in the DFT code (1 atoms): 9 s on 8 vCPUs (AMD EPYC).", "r²SCAN+rVV10 relaxation of a clean slab (64 atoms): 1,235 s on 16 vCPUs (AMD EPYC).", "PBEsol relaxation of a bulk metal in the DFT code (1 atoms): 8 s on 8 vCPUs (AMD EPYC).", "PBEsol relaxation of a clean slab, 2 runs (64 atoms): 168 to 600 s each on 16 vCPUs (Intel Xeon).", "search for sites and paths on the learned potential PET-OMat-S v1.0.0 (65 atoms): 174 s on 8 vCPUs (AMD EPYC).", "PBEsol single points that steer the search in the DFT code, 3 runs (65 atoms): 12 to 19 s each on one H100.", "search for sites and paths on the learned potential PET-MAD-S v1.6.0, corrected to the DFT points so far, 3 runs (65 atoms): 80 to 163 s each on 8 vCPUs (AMD EPYC, Intel Xeon).", "PBEsol points that settle a minimum, and its search for lower states, in the DFT code, 2 runs (65 atoms): 37 to 38 s each on one H100.", "PBEsol points that settle a saddle, and its search for lower states, in the DFT code (65 atoms): 47 s on one H100.", "PBEsol single point of a clean slab, with the search for lower states, in the DFT code (64 atoms): 318 s on 16 vCPUs (AMD EPYC).", "PBEsol states of a free atom in the DFT code (1 atoms): 58 s on 8 vCPUs (AMD EPYC).", "PBEsol single points for the adatom's vibrations in the DFT code, 2 runs (65 atoms): 21 to 30 s each on one H100.", "r²SCAN+rVV10 single point of a clean slab, with the search for lower states, in the DFT code (64 atoms): 27 s on one H100.", "r²SCAN+rVV10 states of a free atom in the DFT code (1 atoms): 150 s on 8 vCPUs (AMD EPYC).", "r²SCAN+rVV10 points that settle a minimum, and its search for lower states, in the DFT code, 2 runs (65 atoms): 64 to 77 s each on one H100.", "r²SCAN+rVV10 points that settle a saddle, and its search for lower states, in the DFT code (65 atoms): 68 s on one H100.", "RPBE relaxation of a bulk metal in the DFT code (1 atoms): 8 s on 8 vCPUs (AMD EPYC).", "RPBE relaxation of a clean slab, 2 runs (64 atoms): 70 to 372 s each on 16 vCPUs (AMD EPYC, Intel Xeon).", "RPBE single point of a clean slab, with the search for lower states, in the DFT code (64 atoms): 419 s on 16 vCPUs (Intel Xeon).", "RPBE states of a free atom in the DFT code (1 atoms): 18 s on 8 vCPUs (AMD EPYC).", "RPBE points that settle a minimum, and its search for lower states, in the DFT code, 2 runs (65 atoms): 28 to 46 s each on one H100.", "RPBE points that settle a saddle, and its search for lower states, in the DFT code (65 atoms): 32 s on one H100."]}